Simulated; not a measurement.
{"formula": "C16H12Cl2N2S3", "space_group": "C2/c", "property": "effective masses", "method": {"name": "r²SCAN+rVV10 without spin–orbit coupling or phonons, as the bare bands' conductivity masses, averaged over each edge's carriers at 300 K", "program": "The DFT code and BoltzTraP2 26.3.1"}, "notes": ["A carrier's mass is the harmonic mean over directions.", "The distance to the next band is the least at one k-point, among the states within 0.1 eV of the edge.", "Values are capped at 50 mₑ. A heavier mass is only rough, and the interpolation's noise can make it far too light.", "Coordinates of k are in the reciprocal axes of the conventional cell.", "The remaining notes are on the crystal's structure and ground state.", "In a crystal of molecules, the gap in r²SCAN+rVV10 was typically 35 to 45% narrower than by G₀W₀ in our tests."], "caution": "Some of these results are doubtful; see the notes after them.", "values": {"electron_mass_mₑ": 2.5, "electron_masses_by_direction_mₑ": {"along c": 1.6, "along b": 1.7, "along a": "over 50"}, "electron_density_of_states_mass_mₑ": 3.3, "effective_density_of_conduction_states_at_300_K_per_cm3": 1.5e+20, "conduction_bottom_at": "zone-boundary point k = (1, 0, 0)", "distance_to_the_next_conduction_band_eV": 0.0, "hole_mass_mₑ": 3.1, "hole_masses_by_direction_mₑ": {"along c": 1.1, "along b": 15, "normal to the bc plane": "over 50"}, "hole_density_of_states_mass_mₑ": 6.6, "effective_density_of_valence_states_at_300_K_per_cm3": 4.3e+20, "valence_top_at": "zone-boundary point k = (0.5, 0.5, 0)", "distance_to_the_next_valence_band_eV": 0.02}, "structure": {"cell": {"a": 17.132, "b": 5.58, "c": 17.258, "beta": 91.77}, "sites": [["C", "8f", 0.02, 0.0953, 0.3166], ["C", "8f", 0.0858, 0.228, 0.9221], ["C", "8f", 0.1672, 0.2291, 0.8922], ["C", "8f", 0.1799, 0.2494, 0.1596], ["C", "8f", 0.1894, 0.41, 0.8416], ["C", "8f", 0.2028, 0.4295, 0.1096], ["C", "8f", 0.2218, 0.0567, 0.9168], ["C", "8f", 0.2344, 0.0794, 0.1838], ["H", "8f", 0.0495, 0.3649, 0.8936], ["H", "8f", 0.0861, 0.2636, 0.9844], ["H", "8f", 0.1207, 0.2456, 0.1793], ["H", "8f", 0.1466, 0.4578, 0.3224], ["H", "8f", 0.2054, 0.0856, 0.4559], ["H", "8f", 0.2173, 0.0619, 0.7229], ["N", "8f", 0.0122, 0.3118, 0.2877], ["S", "4e", 0, 0.8676, 0.25], ["S", "8f", 0.0362, 0.0602, 0.4154], ["Cl", "8f", 0.1339, 0.3578, 0.5792]], "relaxed_in": "r²SCAN+rVV10", "starting_structure": "a measured one from the Crystallography Open Database"}, "ground_state": {"method": "r²SCAN+rVV10", "program": "dft", "energy_above_hull_meV_per_atom": 303, "magnetic_order": "none"}, "notes_on_the_results": {"notes": ["Electrons, whose edge lies at the zone-boundary point k = (1, 0, 0): 1.62 mₑ along c, 1.70 along b and 63 along a, with a harmonic mean of 2.45. Their density-of-states mass, with all bands and valleys, is 3.28 mₑ. At the edge's own wavevector, the next band lies 0.21 eV higher. Among the states within 0.1 eV of the edge, that vertical distance falls to zero.", "Holes, whose edge lies at the zone-boundary point k = (0.5, 0.5, 0): 1.10 mₑ along c, 15.3 along b and over 680 normal to the bc plane, with a harmonic mean of 3.07. Their density-of-states mass, with all bands and valleys, is 6.60 mₑ. At the edge's own wavevector, the next band lies 0.24 eV lower. Among the states within 0.1 eV of the edge, that vertical distance falls to about 0.02 eV."], "on_the_method": {"known_error": "We have no test on crystals of molecules or on bands as narrow as its holes', whose masses depend strongly on the functional, and whose real carriers often hop as small polarons."}}, "run_times": {"this_property": ["r²SCAN+rVV10 single point with band energies, 7 runs (70 atoms, 15 k-points): from 14 s (bands at 1 k-point) to 3.8 min (bands at 192 k-points) on 16 vCPUs (Intel Xeon), summing to 12 min.", "BoltzTraP2, band interpolation and Boltzmann transport (70 atoms, 5 bands, 714 irreducible k-points): 10 s on 4 vCPUs (AMD EPYC).", "Together these used 3.3 vCPU-hours."]}}